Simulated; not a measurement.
{"formula": "WRu7", "space_group": "P-6m2", "property": "dilute substitutional solute", "of": {"solute": "Al"}, "method": {"name": "r²SCAN supercell, relaxed in a fixed cell and corrected for its strain", "program": "dft", "known_error": "In pure non-magnetic metals, plain r²SCAN missed 22 measured heats of solution by 0.13 eV on average and up to 0.5, 32 changes of volume by 0.6 Å³ and up to 3.8, with transition metals' the worst, and 18 bindings with a vacancy by 0.07 eV and up to 0.2, and all three heats at saturation were 0.3 to 0.7 eV too high; no compound was checked."}, "notes": ["One atom of Al took the place of one of Ru or W in a supercell of 48 atoms that repeats every 9.4 Å, and the atoms were relaxed in the fixed cell. Each of four unlike sites was calculated.", "No site between the atoms was calculated. Each relaxation kept its starting symmetry, so a lower form with less would have been missed. Zero-point motion and the entropy of vibrations are left out.", "An element's sites are numbered in the order in which the structure lists them.", "The values leave out spin–orbit coupling."], "structure": {"cell": {"a": 5.44, "c": 4.299}, "sites": [["W", "1a", 0, 0, 0], ["Ru", "1d", "1/3", "2/3", 0.5], ["Ru", "3j", 0.4966, 0.5034, 0], ["Ru", "3k", 0.8309, 0.1691, 0.5]], "relaxed_in": "r²SCAN", "starting_structure": "an ordered model of a disordered alloy, made by putting other elements into a structure from the Materials Project or the Crystallography Open Database and relaxing it with the learned potential PET-OMat"}, "values": {"replaces": "Ru", "site": ["Ru", "3j", 0.4966, 0.5034, 0], "heat_of_solution_from_its_element_eV": -0.63, "chemical_potential_of_the_replaced_atom_for_that_heat_from_its_element_eV": -0.01, "heat_of_solution_at_saturation_eV": 1.06, "change_of_volume_Å3_per_solute_atom": 0.7}, "ground_state": {"method": "r²SCAN", "program": "dft", "energy_above_hull_meV_per_atom": 0, "magnetic_order": "none"}, "notes_on_the_results": {"notes": ["Its heat of solution on Ru2 is −0.63 eV, counted from fcc Al (space group Fm-3m), so dissolving it gives off heat. That is for the growth of the host that favours the solute most, with a chemical potential, counted from the element at 0 K, of −0.01 eV for Ru, in equilibrium with solid W₃Ru₁₃ from our own calculations. It would be −0.55 eV on Ru3, −0.40 eV on Ru1 and −0.13 eV on W, in the growth that favours each. So those differences aren't site preferences. In a growth in which the host is poorest in Ru, the Al prefers the site of Ru2 to that of W by 0.60 eV. In a growth in which the host is poorest in W, the Al prefers the site of Ru2 to that of W by 0.49 eV. At saturation the heat on Ru2 is 1.06 eV, with chemical potentials, counted from the elements at 0 K, of −1.68 eV for Al and 0.00 eV for Ru, in equilibrium with solid WRu₄Al₃ (structure by analogy). That heat depends on how stable solid WRu₄Al₃ really is, for which only a predicted structure was used. The higher that is, the less dissolves.", "Relaxing moves the nearest atoms: 10 Ru by 0.02 Å outwards on average; 2 W by 0.04 Å outwards on average. By the cell's stress and the host's bulk modulus, each atom of Al would swell the crystal by 0.7 Å³, or 5% of a mean atom's volume. No moment was put on the solute."]}, "run_times": {"this_property": ["Choice of a supercell: 3 s on 16 vCPUs (AMD EPYC).", "r²SCAN single point, 3 runs (8 atoms, 1,296 k-points): 21 to 28 s each on 4 vCPUs, summing to 70 s.", "r²SCAN single point, 8 runs (48 atoms): from 50 s (3×3×3 k-mesh, spin-polarised) to 3.9 min (6×6×6 k-mesh) on 16 vCPUs (AMD EPYC), summing to 15 min.", "r²SCAN relaxation in a fixed cell, 8 runs (48 atoms, 3×3×3 k-mesh): from 33 s to 79 s (both of those: 4 steps) on 16 vCPUs (AMD EPYC), summing to 6.7 min.", "Together these used 5.9 vCPU-hours.", "Its runs, timed or not, include those on the perfect crystal, but not any shared ones behind its elements' energies and its competing phases."]}}